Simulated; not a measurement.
{"material": "amorphous SiO₂/largely crystalline HfO₂ with an oxide layer of 50% B and 50% La", "family": "dipole layers between amorphous silica and largely crystalline hafnia", "design": {"dopant": "B", "codopant": "La", "share": 50}, "added_cations_1e14_per_cm2": {"B": 3.63, "La": 3.63}, "method": "Learned potentials made this structure. NEP89 quenched the two films, and PET-MAD relaxed them, and then, with every mass set to 25 u, melted the middle of the stack at 5000 K, held it at 3200 K for 4.5 ps, cooled it to 1400 K in 9 ps and then to 100 K, and relaxed it. r²SCAN at 500 eV (PAW, Γ point, dipole correction) then relaxed it for up to 12 steps, towards 0.12 eV/Å. Atoms tagged 0 stayed where the potentials put them, and those tagged 2 moved as one body. The undoped stacks' and crystalline oxides' values were calculated beforehand in the DFT code, with the same PAW files. A threshold shift is the vacuum step of a blank, which is the same stack with a layer of HfO₂, less this stack's.", "check_against_measurements": "This method missed its check: for six elements, differences between mean shifts were 0.32 V off, where 0.25 was allowed and predicting no change gives 0.44. That supports a large change's direction, and not its size. The other quantities are unchecked.", "limits": "There is no silicon channel, gate metal or fixed charge, and the layer was put at the interface by hand. The potentials have no explicit long-range electrostatics. PET-MAD's energies favour large dipoles more than r²SCAN's do, so it probably exaggerates differences between layers. The slab's free faces can set its gap. The melt's height is fixed by an assumed volume for each oxide, which the added thickness mostly repeats.", "note": "This is one small glass. Its step scatters from glass to glass by 0.6 to 1.2 V, depending on the layer, so only the mean of many is a prediction. A state's shares are as the DFT code divides it among the atoms, and another division would give other shares.", "zero_of_the_shifts": "The blank only adds HfO₂ to HfO₂, which should shift nothing, yet its vacuum step lies 0.26 ± 0.05 V from that of the stack with no layer, for an unknown cause. So the zero of these shifts is unsure by about that much, and those from the blank were mostly more negative than the measured ones.", "threshold_shift_of_all_cells_V": {"mean": -0.439, "standard_error": 0.071, "cells": 127, "mean_from_the_stack_with_no_layer": -0.179}, "r2SCAN": {"vacuum_step_hafnia_less_silica_eV": -0.799, "slab_gap_eV": 4.022, "highest_filled_state_shares": {"O": 0.95, "Si": 0.0, "Hf": 0.05, "B": 0.0, "La": 0.0}, "lowest_empty_state_shares": {"O": 0.27, "Si": 0.02, "Hf": 0.12, "B": 0.01, "La": 0.58}, "threshold_shift_V": 0.003, "largest_force_left_eV_per_angstrom": 0.082, "dopants": {"B": {"effective_coordination_number": 2.9, "oxygen_bond_angstrom": 1.369, "share_of_its_oxygens_on_Si": 0.18, "share_of_its_oxygens_on_Hf": 0.73}, "La": {"effective_coordination_number": 5.02, "oxygen_bond_angstrom": 2.421, "share_of_its_oxygens_on_Si": 0.63, "share_of_its_oxygens_on_Hf": 0.53}}, "Si_O_Si_bridges": 41, "oxygens_on_one_Si": 14, "O_O_bonds": 0}, "structure_from_the_learned_potentials": {"cell_angstrom": [10.5, 10.5, 29.0], "elements": "O Si O O Si O O O Si O O O Si Si O O Si O O Si Si Si O O O O O O O Si Si O O Si O Si Si O Si O O O O O O O Si O O Si O Si O Si O Si O O O Si O O O Si O O Si Si O O O O O O Hf O O Hf O Hf O Hf O O Hf O O O O O O Hf O O Hf Hf O O Hf O Hf O O O O O O Hf Hf Hf O Hf O Hf Hf O Hf O O O O Hf O O O Hf Hf O O Hf O O O Hf O O Hf O O O Hf O O O O O B O O La O O O B La O O La La O O O B B", "tags": "11101001111001111000000001101101110011010000100011111010011010010000101122212222121121212211212111112211211111222112112211221221122212111222122111111111111111111111", "positions_angstrom": [[7.838, 9.104, 13.902], [7.357, 10.333, 12.907], [5.991, 6.201, 9.009], [5.727, 4.44, 7.302], [0.45, 8.386, 10.994], [9.86, 3.636, 5.903], [4.069, 10.345, 7.641], [7.448, 7.954, 10.355], [1.98, 0.435, 10.681], [6.72, 3.896, 9.686], [7.158, 5.028, 14.511], [3.89, 1.062, 5.299], [5.192, 7.603, 6.087], [5.76, 2.787, 10.392], [1.172, 4.493, 9.864], [3.156, 5.976, 9.31], [1.505, 5.933, 9.265], [2.062, 2.992, 5.651], [9.553, 6.292, 6.061], [6.739, 4.906, 8.46], [4.602, 10.347, 6.096], [10.162, 10.208, 6.529], [0.714, 2.523, 7.839], [4.682, 3.587, 5.215], [3.867, 2.398, 7.557], [6.206, 9.663, 11.918], [2.209, 0.959, 12.184], [0.279, 1.008, 5.731], [8.955, 1.959, 9.652], [8.491, 8.63, 9.355], [3.622, 2.554, 5.938], [9.078, 6.813, 14.25], [0.946, 0.096, 14.555], [6.057, 8.167, 11.164], [6.201, 0.14, 6.264], [4.479, 6.776, 8.93], [0.168, 7.064, 13.826], [0.804, 1.416, 10.167], [4.22, 1.172, 8.583], [3.22, 0.864, 9.796], [7.399, 4.626, 5.327], [4.439, 8.884, 5.389], [8.222, 4.952, 7.774], [5.248, 6.187, 5.292], [5.593, 1.585, 9.275], [1.017, 6.368, 7.768], [5.783, 4.693, 5.71], [9.318, 7.638, 8.396], [9.151, 3.199, 12.033], [7.341, 1.348, 15.575], [1.708, 9.374, 10.732], [1.608, 1.266, 13.684], [8.564, 0.533, 12.04], [8.778, 4.847, 6.227], [4.76, 7.934, 10.171], [7.301, 9.563, 6.766], [8.658, 9.953, 5.988], [6.573, 2.584, 16.335], [0.216, 8.111, 12.561], [10.303, 7.266, 7.152], [6.817, 2.159, 11.438], [10.142, 0.188, 8.083], [4.367, 7.405, 7.457], [8.433, 1.999, 11.244], [7.586, 9.566, 8.369], [0.325, 8.695, 6.498], [10.347, 1.604, 8.85], [0.586, 2.57, 6.223], [0.874, 2.679, 13.51], [6.732, 8.081, 6.364], [9.676, 9.147, 10.345], [0.88, 7.008, 10.303], [8.788, 9.387, 21.771], [5.289, 6.664, 21.97], [1.79, 8.138, 23.356], [1.775, 6.67, 18.895], [3.531, 1.742, 23.78], [0.036, 0.302, 22.25], [5.282, 4.135, 21.774], [0.036, 5.551, 22.257], [7.117, 5.362, 20.078], [5.291, 8.137, 23.36], [3.799, 7.262, 16.44], [1.835, 2.596, 19.072], [7.037, 0.3, 22.257], [0.716, 5.588, 13.439], [7.035, 1.74, 23.785], [9.418, 2.702, 17.999], [0.039, 9.433, 23.723], [1.787, 6.664, 21.968], [4.626, 2.425, 18.722], [8.67, 4.086, 19.295], [1.786, 1.414, 21.964], [4.841, 10.403, 18.173], [8.783, 2.887, 23.361], [7.018, 7.12, 14.1], [5.422, 7.799, 18.279], [3.637, 5.135, 20.096], [6.288, 1.223, 18.254], [2.764, 4.829, 17.586], [1.783, 2.886, 23.357], [7.042, 9.434, 23.733], [0.115, 10.387, 20.179], [3.196, 1.031, 16.58], [3.538, 6.994, 23.78], [6.234, 6.795, 16.109], [3.552, 0.095, 20.248], [5.422, 4.008, 19.708], [1.519, 8.642, 19.77], [3.724, 6.601, 18.426], [0.035, 1.739, 23.781], [3.537, 5.551, 22.255], [8.788, 6.664, 21.969], [2.943, 1.023, 18.629], [1.748, 4.506, 19.469], [8.786, 1.417, 21.968], [6.319, 4.632, 16.265], [3.574, 8.01, 19.935], [3.541, 9.436, 23.731], [0.04, 6.992, 23.784], [10.381, 4.916, 19.976], [8.937, 9.383, 19.558], [5.294, 9.385, 21.775], [5.287, 1.413, 21.971], [6.96, 0.172, 19.853], [8.79, 8.138, 23.358], [7.036, 5.549, 22.258], [5.112, 8.231, 14.715], [7.194, 8.154, 19.994], [3.536, 0.3, 22.254], [7.026, 4.182, 23.734], [1.793, 9.385, 21.77], [10.182, 7.911, 19.744], [5.283, 2.888, 23.359], [5.436, 5.265, 18.139], [1.967, 9.675, 18.045], [5.262, 9.164, 19.739], [8.777, 4.137, 21.776], [7.041, 6.99, 23.785], [1.783, 4.135, 21.774], [7.17, 6.897, 18.446], [0.029, 4.182, 23.731], [3.532, 4.185, 23.732], [7.061, 2.827, 19.401], [6.988, 1.036, 14.035], [4.365, 3.313, 10.991], [2.941, 1.968, 15.654], [2.402, 3.179, 15.983], [3.093, 1.561, 14.359], [9.52, 4.055, 14.007], [8.98, 1.681, 15.819], [0.803, 7.878, 15.1], [6.158, 7.063, 12.36], [9.348, 1.574, 17.278], [9.406, 9.302, 15.858], [8.465, 8.245, 17.674], [4.388, 4.43, 15.846], [2.186, 3.657, 11.614], [2.692, 9.288, 15.716], [8.005, 5.088, 17.622], [7.034, 0.157, 16.602], [9.445, 0.306, 17.744], [3.209, 4.181, 16.478], [5.004, 7.459, 15.803]]}, "structure_after_r2SCAN": {"cell_angstrom": [10.5, 10.5, 29.0], "elements": "O Si O O Si O O O Si O O O Si Si O O Si O O Si Si Si O O O O O O O Si Si O O Si O Si Si O Si O O O O O O O Si O O Si O Si O Si O Si O O O Si O O O Si O O Si Si O O O O O O Hf O O Hf O Hf O Hf O O Hf O O O O O O Hf O O Hf Hf O O Hf O Hf O O O O O O Hf Hf Hf O Hf O Hf Hf O Hf O O O O Hf O O O Hf Hf O O Hf O O O Hf O O Hf O O O Hf O O O O O B O O La O O O B La O O La La O O O B B", "tags": "11101001111001111000000001101101110011010000100011111010011010010000101122212222121121212211212111112211211111222112112211221221122212111222122111111111111111111111", "positions_angstrom": [[8.113, 8.976, 13.632], [7.497, 10.221, 12.747], [5.973, 6.178, 9.02], [5.727, 4.44, 7.302], [0.535, 8.327, 10.815], [9.86, 3.636, 5.903], [4.069, 10.345, 7.641], [7.442, 7.872, 10.273], [1.961, 0.282, 10.525], [6.775, 3.88, 9.666], [7.579, 4.92, 14.257], [3.89, 1.062, 5.299], [5.192, 7.603, 6.087], [5.836, 2.755, 10.359], [1.248, 4.383, 9.767], [3.152, 5.978, 9.315], [1.503, 5.855, 9.225], [2.062, 2.992, 5.651], [9.553, 6.292, 6.061], [6.739, 4.906, 8.46], [4.602, 10.347, 6.096], [10.162, 10.208, 6.529], [0.714, 2.523, 7.839], [4.682, 3.587, 5.215], [3.867, 2.398, 7.557], [6.273, 9.586, 11.843], [2.086, 0.29, 12.118], [0.279, 1.008, 5.731], [8.965, 2.014, 9.604], [8.492, 8.618, 9.346], [3.622, 2.554, 5.938], [9.458, 6.752, 13.994], [1.087, 0.046, 14.6], [6.085, 8.092, 11.118], [6.201, 0.14, 6.264], [4.479, 6.776, 8.93], [0.555, 7.016, 13.594], [0.798, 1.332, 10.15], [4.22, 1.172, 8.583], [3.246, 0.91, 9.827], [7.399, 4.626, 5.327], [4.439, 8.884, 5.389], [8.222, 4.952, 7.774], [5.248, 6.187, 5.292], [5.62, 1.57, 9.237], [1.017, 6.368, 7.768], [5.783, 4.693, 5.71], [9.318, 7.638, 8.396], [9.217, 3.133, 12.035], [7.638, 1.223, 15.352], [1.7, 9.246, 10.146], [1.727, 1.036, 13.506], [8.658, 0.472, 11.874], [8.778, 4.847, 6.227], [4.748, 7.91, 10.177], [7.301, 9.563, 6.766], [8.658, 9.953, 5.988], [6.878, 2.444, 16.127], [0.614, 8.169, 12.423], [10.303, 7.266, 7.152], [6.877, 2.117, 11.403], [10.142, 0.188, 8.083], [4.367, 7.405, 7.457], [8.488, 1.978, 11.201], [7.586, 9.566, 8.369], [0.325, 8.695, 6.498], [10.347, 1.604, 8.85], [0.586, 2.57, 6.223], [1.121, 2.495, 13.225], [6.732, 8.081, 6.364], [9.656, 9.062, 10.391], [0.781, 6.838, 10.285], [9.21, 9.168, 21.472], [5.711, 6.446, 21.672], [2.212, 7.92, 23.058], [2.183, 6.477, 18.583], [3.953, 1.524, 23.481], [0.458, 0.083, 21.951], [5.704, 3.916, 21.475], [0.458, 5.332, 21.958], [7.536, 5.177, 19.777], [5.713, 7.919, 23.062], [4.149, 7.149, 16.168], [2.248, 2.419, 18.754], [7.459, 0.082, 21.959], [1.106, 5.542, 13.162], [7.457, 1.521, 23.486], [9.894, 2.618, 17.645], [0.461, 9.215, 23.425], [2.209, 6.445, 21.67], [5.051, 2.22, 18.533], [9.093, 3.924, 18.975], [2.208, 1.196, 21.666], [5.259, 10.21, 17.888], [9.205, 2.668, 23.062], [7.348, 7.015, 13.867], [5.831, 7.6, 17.988], [4.058, 4.93, 19.79], [6.699, 1.036, 18.028], [3.173, 4.619, 17.266], [2.205, 2.667, 23.059], [7.464, 9.215, 23.435], [0.543, 10.192, 19.862], [3.692, 1.005, 16.302], [3.96, 6.776, 23.481], [6.564, 6.654, 15.798], [3.943, -0.119, 19.946], [5.85, 3.828, 19.423], [1.944, 8.462, 19.461], [4.12, 6.402, 18.112], [0.457, 1.521, 23.482], [3.959, 5.332, 21.956], [9.21, 6.446, 21.671], [3.367, 0.856, 18.335], [2.16, 4.316, 19.17], [9.208, 1.198, 21.669], [6.684, 4.486, 15.985], [3.981, 7.796, 19.638], [3.963, 9.218, 23.433], [0.462, 6.773, 23.486], [10.799, 4.728, 19.685], [9.356, 9.188, 19.282], [5.716, 9.166, 21.476], [5.709, 1.194, 21.672], [7.37, -0.029, 19.601], [9.212, 7.919, 23.059], [7.458, 5.331, 21.96], [5.479, 8.252, 14.552], [7.6, 7.954, 19.727], [3.958, 0.082, 21.956], [7.448, 3.964, 23.436], [2.215, 9.167, 21.472], [10.606, 7.719, 19.448], [5.705, 2.67, 23.061], [5.839, 5.068, 17.837], [2.406, 9.525, 17.731], [5.651, 8.962, 19.443], [9.199, 3.918, 21.478], [7.463, 6.772, 23.487], [2.205, 3.916, 21.476], [7.586, 6.738, 18.17], [0.451, 3.964, 23.432], [3.954, 3.967, 23.433], [7.51, 2.654, 19.101], [7.119, 0.882, 13.876], [4.47, 3.317, 10.972], [3.304, 1.824, 15.308], [2.816, 3.083, 15.508], [3.28, 1.241, 14.061], [9.841, 4.024, 13.911], [9.265, 1.61, 15.52], [1.213, 7.753, 14.889], [6.245, 6.948, 12.27], [9.737, 1.479, 16.954], [9.759, 9.199, 15.572], [8.86, 8.106, 17.418], [4.779, 4.346, 15.494], [2.368, 3.827, 11.593], [3.096, 9.221, 15.433], [8.411, 4.941, 17.306], [7.436, 0.007, 16.368], [9.83, 0.22, 17.432], [3.607, 4.045, 16.116], [5.356, 7.386, 15.562]]}, "run_times": ["melt and quench of 2 cells with the learned potential PET-MAD, 64 runs (164 atoms): 2,577 to 6,967 s each on 4 vCPUs (AMD EPYC, Intel Xeon).", "r²SCAN relaxation, 128 runs (164 atoms): 108 to 1,309 s each on 16 vCPUs (AMD EPYC, Intel Xeon).", "HSE06 single point, 4 runs (164 atoms): 462 to 639 s each on 16 vCPUs (AMD EPYC)."]}